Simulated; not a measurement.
{"formula": "BaCu2Se2", "space_group": "Pnma", "property": "self-trapping of a carrier as a small polaron", "of": {"carrier": "hole"}, "method": {"name": "r²SCAN supercell at one k-point, searched from several distortions in PBEsol, with the carrier's self-interaction avoided by taking its energy from an orbital of the distorted, neutral cell and its forces from a run with a twentieth of it", "program": "VASP 6.6.1, with our DFT code for the permittivities", "known_error": "In 34 cases in oxides and halides, of which only three were free holes, it agreed with measurement on whether a carrier traps itself."}, "notes": ["A starting distortion around a single atom was calculated for Cu and Se, and for no other element.", "Only a few of the crystal's bonds and sites were distorted, so a trap elsewhere isn't ruled out.", "The remaining notes are on the crystal's structure and ground state.", "r²SCAN puts Cu's and Ag's filled d levels too high, so such a compound's gap is typically 0.6 to 1.1 eV too narrow, and can close."], "structure": {"cell": {"a": 9.576, "b": 4.198, "c": 10.783}, "sites": [["Ba", "4c", 0.2414, 0.25, 0.1772], ["Cu", "4c", 0.0555, 0.25, 0.8885], ["Cu", "4c", 0.0783, 0.25, 0.4572], ["Se", "4c", 0.341, 0.25, 0.4608], ["Se", "4c", 0.4788, 0.25, 0.8309]], "relaxed_in": "r²SCAN", "starting_structure": "a measured one from the Crystallography Open Database"}, "values": {"trapping_energy_eV": 0.0}, "ground_state": {"method": "r²SCAN", "program": "our DFT code", "energy_above_hull_meV_per_atom": 1, "magnetic_order": "none"}, "notes_on_the_results": {"notes": ["The supercell has 60 atoms, and its images lie 9.6 Å apart. In that cell, at one mean-value k-point, away from Γ, VASP relaxed seven starting distortions with PBEsol, in which none bound the hole, and then the likeliest of them with r²SCAN. In r²SCAN, at that k-point, the undistorted cell's highest filled orbital is 61% on Cu and 37% on Se, counting only what lies within spheres about the atoms.", "No self-trapped hole was found. From the likeliest starting structure it spread too far to count as localised in both functionals, even when the forces that it exerts on the atoms were artificially increased. So the trapping energy is given as 0. A large polaron, wider than the cell, isn't ruled out.", "The remaining notes are on the crystal's structure and ground state.", "An estimate puts this formula's other structure higher. It rests on a stored DFT result in our DFT code's r²SCAN+D3, shifted by a fit to the scale of our DFT code's r²SCAN. Only the shift depends on a structure that a learned potential relaxed."]}, "run_times": {"this_property": ["Our DFT code, r²SCAN single point (20 atoms, 24 k-points): 17 s on 4 vCPUs (AMD EPYC).", "Our DFT code, r²SCAN DFPT Γ-point phonons, permittivity and Born charges with their ground state (20 atoms, 60 k-points, 220-point k-mesh for the density and further k-points of its own for the field's response): 11 min on 16 vCPUs (AMD EPYC)."]}}